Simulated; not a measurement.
{"formula": "BeSiN2", "space_group": "Pna2_1", "property": "large polarons", "method": {"name": "r²SCAN, by Fröhlich's model and Feynman's solution of it, from the band masses, the Born charges and the vibrations at Γ", "program": "dft", "known_error": "In our tests on six simple semiconductors and halides, the electrons' coupling lay within 20% of the value that follows from measurements in five (listed by Devreese, arXiv:cond-mat/0004497) and was half of it in CuCl (whose measured phonon we took from memory), and holes, edges of d or f bands and compounds of Pb, Bi or Po weren't tested."}, "notes": ["Masses are in electron masses, at the polar phonons' energy from each band edge, and α is the Fröhlich coupling. The model leaves out short-range forces, which can trap a carrier whatever its α.", "Here k is in the reciprocal vectors of the cell that is given.", "The remaining notes are on the crystal's structure and ground state.", "The gap in r²SCAN is typically 20 to 30% too narrow, by our tests."], "values": {"electron_frohlich_coupling": 0.84, "electron_polaron_binding_meV": 109, "electron_polaron_mass_m_e": 0.57, "hole_frohlich_coupling": 1.7, "hole_polaron_binding_meV": 223, "hole_polaron_mass_m_e": 2.9, "mean_longitudinal_polar_phonon_meV": 128}, "structure": {"cell": {"a": 4.971, "b": 5.741, "c": 4.673}, "sites": [["Be", "4a", 0.083, 0.1252, 0], ["Si", "4a", 0.0851, 0.625, -0.0003], ["N", "4a", 0.0847, 0.1281, 0.3795], ["N", "4a", 0.079, 0.6221, 0.374]], "relaxed_in": "r²SCAN", "starting_structure": "a measured one from the Crystallography Open Database"}, "ground_state": {"method": "r²SCAN", "program": "dft", "energy_above_hull_meV_per_atom": 0, "magnetic_order": "none"}, "notes_on_the_results": {"notes": ["ε∞ is 4.27 and ε₀ is 8.44, and 1/ε∞ − 1/ε₀, as a mean over directions, is 0.115. The longitudinal polar modes that screen most lie between 103 and 136 meV.", "Electrons, at a point near k = (0, 0.35, 0): the conductivity mass is 0.49, and α uses ⟨√m⟩² = 0.50. Summed over the polar modes, α is 0.84, and with a mean phonon of 128 meV the length √(ħ/2mω) is 7.8 Å. The polaron is bound by 109 meV, and its mass is 0.57.", "Holes, at Γ: the conductivity mass is 2.1, and α uses ⟨√m⟩² = 2.0, over 2 bands. Summed over the polar modes, α is 1.70, and with a mean phonon of 128 meV the length √(ħ/2mω) is 3.8 Å. That is only a few atomic spacings, so the model's values are rough. The polaron is bound by 223 meV, and its mass is 2.9. The bands' mixing, which is left out, would make the polaron heavier."]}, "run_times": {"this_property": ["r²SCAN DFPT Γ-point phonons, permittivity and Born charges with their ground state (16 atoms, 72 k-points, 288-point k-mesh for the field's response in a reduced basis): 1.9 min on 16 vCPUs (AMD EPYC).", "r²SCAN single point with band energies (16 atoms, 72 k-points, bands at 99 k-points): 8 s on 16 vCPUs (AMD EPYC).", "r²SCAN single point with band energies, 2 runs (16 atoms, 72 k-points): 7 s (bands at 1 k-point) and 31 s (bands at 56 k-points) on 4 vCPUs (Intel Xeon).", "Together these used 34 vCPU-minutes."]}}